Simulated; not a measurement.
{"formula": "Ta14NbRu", "space_group": "Cmmm", "property": "relaxed structure and formation energy", "method": {"name": "r²SCAN", "program": "dft", "known_error": "On alloys and other crystals with few anions or none in our tests, it missed measured formation enthalpies by 0.05 eV per atom and volumes by 1.5% on average. Its competing phases and elements may have used any of our builds. Put on one zero, their energies agreed within 0.13 meV per atom in nine of ten, but about one magnetic run in fifty ended in another state."}, "notes": ["A learned potential took the relaxation's first steps, and DFT finished it. No distortion of lower symmetry was looked for, except any that an order of spins or orbitals brings, so the crystal may be unstable against one.", "The values with spin–orbit coupling rest on a further run, with no atom moved. All the others leave it out.", "The hull is built from a list of measured and predicted phases of these elements, in the same method. Most of those were relaxed by a learned potential and then loosely by DFT, which in a few left the potential's cell as it was.", "In our tests the cohesive energies of 22 transition metals missed by 0.4 eV per atom on average, and a compound carries its elements' errors in proportion.", "The states at the Fermi level are averaged over about 0.1 eV.", "A label such as Ta1 counts that element's sites, in the structure's order.", "The formation energy is relative to bcc Ta, bcc Nb and hcp Ru.", "Our list of phases has no other structure of this formula, so none was compared."], "structure": {"cell": {"a": 6.568, "b": 9.297, "c": 9.269}, "sites": [["Ta", "2a", 0, 0, 0], ["Ta", "2b", 0.5, 0, 0], ["Ta", "4e", 0.25, 0.25, 0], ["Ta", "4f", 0.25, 0.25, 0.5], ["Ta", "8n", 0, 0.2517, 0.2476], ["Ta", "8o", 0.247, 0, 0.2582], ["Nb", "2c", 0.5, 0, 0.5], ["Ru", "2d", 0, 0, 0.5]], "relaxed_in": "r²SCAN", "before_relaxation": {"source": "a calculated one from the Alexandria database", "space_group": "Cmmm", "cell": {"a": 6.615, "b": 9.337, "c": 9.303}, "sites": [["Ta", "2a", 0, 0, 0], ["Ta", "2b", 0.5, 0, 0], ["Ta", "4e", 0.25, 0.25, 0], ["Ta", "4f", 0.25, 0.25, 0.5], ["Ta", "8n", 0, 0.2516, 0.2478], ["Ta", "8o", 0.2471, 0, 0.2575], ["Nb", "2c", 0.5, 0, 0.5], ["Ru", "2d", 0, 0, 0.5]]}}, "values": {"formation_energy_eV_per_atom": -0.078, "energy_above_hull_meV_per_atom": 18, "cohesive_energy_eV_per_atom": 7.84, "band_gap_eV": 0.0, "states_at_fermi_level_per_eV_per_atom": 1.04, "unenhanced_sommerfeld_coefficient_mJ_per_K2_per_mol_of_atoms": 2.46, "density_g_per_cm3": 16.0, "volume_Å3_per_atom": 17.69, "magnetic_order": "none", "formation_energy_with_spin_orbit_eV_per_atom": -0.081, "band_gap_with_spin_orbit_eV": 0.0, "states_at_fermi_level_with_spin_orbit_per_eV_per_atom": 1.07, "dimensions_of_bonding": 3, "is_polar": false, "nearest_neighbours_Å": {"Ta–Ru": 2.77, "Ta–Nb": 2.79, "Ta–Ta": 2.82}, "neighbours": {"Ta1 and Ta3": "14 Ta (8 at 2.82 to 2.89 and 6 at 3.28 to 3.34 Å)", "Ta2": "14 Ta at 2.85 to 3.28 Å", "Ta4": "2 Nb at 2.85 Å, 2 Ru at 2.85 Å and 10 Ta (4 at 2.86, 4 at 3.23 and 2 at 3.28 Å)", "Ta5": "12 Ta (8 at 2.82 to 2.86 and 4 at 3.25 to 3.28 Å), 1 Nb at 3.29 Å and 1 Ru at 3.31 Å", "Ta6": "1 Ru at 2.77 Å, 1 Nb at 2.79 Å and 12 Ta at 2.85 to 3.34 Å", "Nb": "12 Ta (4 at 2.79, 4 at 2.85 and 4 at 3.29 Å) and 2 Ru at 3.28 Å", "Ru": "12 Ta (4 at 2.77, 4 at 2.85 and 4 at 3.31 Å) and 2 Nb at 3.28 Å"}, "lowest_mixture_of_other_formulas": [{"formula": "Ta", "space_group": "P-42_1m", "share_of_atoms": 0.625, "formation_energy_eV_per_atom": -0.01, "lies_below_the_elements_reference": true, "structure_is_from": "the Materials Project"}, {"formula": "Ta4NbRu", "space_group": "Cmmm", "share_of_atoms": 0.375, "formation_energy_eV_per_atom": -0.239, "structure_is_by_analogy": true}], "energy_above_that_mixture_meV_per_atom": 18}, "notes_on_the_results": {"notes": ["The relaxed crystal is itself among the listed phases, one from Alexandria.", "No lower state came from starting with parallel or opposed spins."]}, "run_times": {"relaxation_and_ground_state": ["The learned potential PET-MAD, first guess at the structure, which DFT may not use (16 atoms): 9 s on 4 vCPUs (Intel Xeon).", "r²SCAN single point, 2 runs (16 atoms): 18 s (108 k-points, light settings) and 20 s (32 k-points, spin-polarised) on 4 vCPUs (AMD EPYC).", "r²SCAN single point, 22 runs (16 atoms): from 8 s to 29 s (both of those: 108 k-points, spin-polarised, light settings) on 16 vCPUs (AMD EPYC), summing to 4.5 min.", "r²SCAN relaxation, 2 runs (16 atoms): 14 s (144 k-points, 6 steps) and 2.7 min (800 k-points, 4 steps) on 16 vCPUs.", "r²SCAN single point with band energies (16 atoms, 144 k-points, bands at 140 k-points): 21 s on 16 vCPUs (AMD EPYC).", "r²SCAN single point with density of states (16 atoms, 108 k-points, 864-point k-mesh for the density of states): 19 s on 16 vCPUs (AMD EPYC).", "r²SCAN+SOC single point with density of states (16 atoms, 108 k-points, 864-point k-mesh for the density of states): 1.9 min on 16 vCPUs (Intel Xeon).", "Together these used 2.7 vCPU-hours."]}}